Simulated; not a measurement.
{"material": "TaCo₃ on 6H-SiC(0001)", "family": "contacts to silicon carbide", "design": {"semiconductor": "6H-SiC", "face": "(0001)", "contact": "TaCo3"}, "name": "TaCo₃ on 6H-SiC(0001)", "semiconductor": "6H-SiC", "semiconductor_face": "(0001)", "contact": "TaCo3", "contact_structure": "relaxed from COD 1538487", "contact_space_group": "R-3m", "spin": "collinear, started from parallel moments", "terminating_element": null, "segregated_element": null, "method": "Periodic cells of alternating semiconductor and contact, each with two interfaces and its own orientation of the contact, which takes the strain. The learned potential PET-MAD chose each cell's endings and arrangement. Our DFT code then relaxed all but the semiconductor's middle in r²SCAN (PAW, 480 eV). A barrier joins r²SCAN's Fermi level to the bulk's HSE06 band edges through the electrostatic potential in that middle, with spin–orbit coupling in the valence edge. It is the named face's, and the interface energy is the mean of that face's and the opposite one's. The interface energy is against the bulk semiconductor and the strained contact, whose strain energy is r²SCAN's, at the chemical potentials given, which are in the middle of any range that is left free, and against the pure element for any added atoms. What any stress in that crystal adds to their difference is taken out. The comparison with measurements doesn't test that strain energy. The interface energy with no reservoir has each cell at the potentials that favour it least, of those that the two crystals allow. A relaxation has settled once its forces are under 0.12 eV/Å and the next step promises under 0.03 eV, or once they are under 0.35 eV/Å and two steps have gained under 0.03 eV.", "check_against_measurements": {"summary": "This method failed its comparison with measurements on such contacts. Against 8 published barriers of cleanly laid or reacted contacts on bare 6H-SiC, it was 0.39 eV off (root mean square), and 0.18 eV too high on average. Seven more, on oxygen-covered 3C-SiC, were 0.71 eV too low. Over all 15, the difference between two contacts was 0.51 eV off, which is worse than the 0.41 eV of predicting none, and had the right sign in only 12 of 23 pairs that differ by 0.2 eV or more. Most compounds, and interface energies, are unchecked. The calculated gaps are 0.11 to 0.14 eV under the measured ones in Hara's thesis (Kyoto University). So these values are this method's, and aren't known to be a real contact's.", "properties": {}}, "notes": ["with one cell, the barrier is that of the arrangement found, and another search could give a different one", "on this polar face the barrier is rough, as the potential's slope in the semiconductor's middle is followed in a straight line to the face", "every interface is clean and at 0 K; the search lets the outer 3 to 4 Å of each crystal mix, which for a reactive metal can take up most or all of the contact, as that may be only 11 Å thick", "the search is short and can miss the lowest arrangement, and the barriers have no image lowering or band bending", "the k-mesh is shifted to leave out the zone's centre, so states at a band's very edge aren't sampled; a negative barrier means that the Fermi level lies in the band, and its size is rough", "VASP supplied the band edges' small steps from the k-mesh to the true extrema, and the spin–orbit shift", "the search could add or remove outer atoms, so the element that meets the contact needn't be the one that usually ends this face"], "electron_barrier_eV": 1.45, "hole_barrier_eV": 1.46, "hse06_band_gap_eV": 2.91, "interface_energy_J_per_m2": 1.29, "interface_energy_with_no_reservoir_J_per_m2": 1.52, "values_are": "means over the cells", "cells_without_a_result": 0, "barrier_standard_error_eV": 0.27, "barrier_standard_error_is": "from the 0.27 eV by which such a contact's cells usually scatter", "chemical_potentials_against_the_elements_eV": {"Si": -0.36, "C": -0.36, "Ta": -0.21, "Co": -0.07}, "cells": [{"contact_face": "(0001)", "contact_strains_percent": [3.9, 3.9], "area_angstrom2": 24.6, "formula": "C27Co27Si29Ta9", "electron_barrier_eV": 1.45, "hole_barrier_eV": 1.46, "interface_energy_J_per_m2": 1.29, "rough_electron_barrier_at_the_opposite_face_eV": 2.03, "k_mesh": [6, 6, 1], "largest_force_eV_per_angstrom": 0.076, "relaxation_settled": true, "thickest_mixed_layer_angstrom": 0.0, "contact_atoms": 36, "contact_atoms_over_3.6_angstrom_from_the_semiconductors": 28, "structure_from_the_learned_potential": {"lattice_angstrom": [[0.0, 5.329, 0.0], [-4.615, -2.664, 0.0], [0.002, 1.775, 42.3]], "species": ["Ta", "Co", "Co", "Co", "Co", "Co", "Co", "Ta", "Si", "Si", "C", "C", "C", "Si", "Si", "Si", "C", "C", "C", "Si", "Si", "Si", "C", "C", "C", "Si", "Si", "Si", "C", "C", "C", "Si", "Si", "Si", "C", "C", "C", "Si", "Si", "Si", "C", "C", "C", "Si", "Si", "Si", "C", "C", "C", "Si", "Si", "Si", "C", "C", "C", "Si", "Si", "Si", "C", "C", "C", "Si", "Si", "Si", "Ta", "Co", "Co", "Co", "Ta", "Co", "Co", "Co", "Ta", "Co", "Co", "Co", "Co", "Co", "Co", "Ta", "Ta", "Co", "Co", "Co", "Ta", "Co", "Co", "Co", "Co", "Co", "Co", "Ta"], "cartesian_positions_angstrom": [[-3.081, -1.778, -15.797], [-0.793, 2.181, -15.612], [-0.792, -0.414, -15.612], [-3.042, 0.883, -15.609], [-0.03, 0.878, -13.676], [-2.297, -0.422, -13.676], [-2.292, 2.192, -13.674], [-4.617, 0.88, -13.369], [-3.077, 3.549, -12.156], [-1.54, 0.883, -12.104], [-4.614, 0.887, -10.518], [-3.078, 3.553, -10.327], [-1.539, 0.886, -10.297], [-4.612, -0.827, -9.773], [-1.487, 4.404, -9.773], [-3.134, 1.749, -9.773], [-1.532, 4.433, -7.872], [-3.088, 1.772, -7.872], [-4.614, -0.878, -7.872], [-0.002, 0.003, -7.241], [-1.542, 2.66, -7.241], [-3.074, -0.002, -7.241], [-3.078, -0.001, -5.344], [-0.001, 0.001, -5.344], [-1.541, 2.664, -5.344], [-0.002, 1.776, -4.721], [-1.539, 4.441, -4.721], [-3.077, 1.776, -4.721], [0.0, 1.776, -2.831], [-1.538, 4.441, -2.831], [-3.077, 1.776, -2.831], [-1.538, 0.888, -2.204], [-3.077, -1.776, -2.204], [0.0, 3.553, -2.204], [-1.538, 0.888, -0.317], [-3.077, -1.776, -0.317], [0.0, 3.553, -0.317], [-3.077, 0.0, 0.314], [0.0, 0.0, 0.314], [-1.538, 2.664, 0.314], [-3.077, 0.0, 2.206], [0.0, 0.0, 2.206], [-1.538, 2.664, 2.206], [-1.538, 0.888, 2.831], [-3.077, -1.776, 2.831], [0.0, 3.553, 2.831], [-1.537, 0.885, 4.718], [-3.08, -1.775, 4.718], [0.003, 3.556, 4.718], [-0.006, 1.782, 5.35], [-1.54, 4.433, 5.35], [-3.069, 1.779, 5.349], [-1.541, 4.428, 7.235], [-0.013, 1.788, 7.236], [-3.064, 1.784, 7.236], [-4.616, 2.667, 7.84], [-3.077, 0.002, 7.85], [-1.54, 2.666, 7.92], [-4.617, 2.667, 9.686], [-3.079, 0.002, 9.71], [-1.541, 2.666, 9.904], [-1.526, -0.809, 10.426], [-3.153, 1.751, 10.427], [-4.556, -0.937, 10.427], [-1.542, 2.66, 12.604], [-3.786, 1.306, 12.585], [-1.593, -0.051, 12.587], [-3.859, -1.268, 12.588], [-4.621, 2.661, 14.514], [-2.357, 1.24, 14.576], [-2.367, -1.254, 14.577], [-4.522, 0.0, 14.577], [-1.544, 2.659, 16.59], [-1.553, -0.004, 16.589], [-3.842, -1.331, 16.59], [-3.849, 1.317, 16.59], [-3.193, 2.656, 18.584], [-0.717, 4.088, 18.584], [-0.717, 1.231, 18.584], [-3.079, -0.005, 18.673], [-1.543, 2.661, 20.54], [-3.904, 1.422, 20.63], [-1.433, -0.006, 20.631], [-3.905, -1.432, 20.631], [-3.08, -0.005, 22.631], [-3.078, 2.657, 22.626], [-0.772, 3.989, 22.626], [-0.773, 1.328, 22.626], [-0.128, 2.657, 24.632], [-2.245, 1.436, 24.632], [-2.247, 3.882, 24.633], [-4.616, 2.659, 24.692]]}, "structure_relaxed_in_r2scan": {"lattice_angstrom": [[0.0, 5.329, 0.0], [-4.615, -2.664, 0.0], [-0.008, 1.775, 42.39]], "species": ["Ta", "Co", "Co", "Co", "Co", "Co", "Co", "Ta", "Si", "Si", "C", "C", "C", "Si", "Si", "Si", "C", "C", "C", "Si", "Si", "Si", "C", "C", "C", "Si", "Si", "Si", "C", "C", "C", "Si", "Si", "Si", "C", "C", "C", "Si", "Si", "Si", "C", "C", "C", "Si", "Si", "Si", "C", "C", "C", "Si", "Si", "Si", "C", "C", "C", "Si", "Si", "Si", "C", "C", "C", "Si", "Si", "Si", "Ta", "Co", "Co", "Co", "Ta", "Co", "Co", "Co", "Ta", "Co", "Co", "Co", "Co", "Co", "Co", "Ta", "Ta", "Co", "Co", "Co", "Ta", "Co", "Co", "Co", "Co", "Co", "Co", "Ta"], "cartesian_positions_angstrom": [[-3.082, -1.785, -15.786], [-0.792, 2.181, -15.613], [-0.792, -0.424, -15.609], [-3.049, 0.88, -15.609], [-0.037, 0.884, -13.674], [-2.29, -0.416, -13.674], [-2.295, 2.185, -13.674], [-4.615, 0.888, -13.335], [-3.077, 3.552, -12.146], [-1.538, 0.888, -12.087], [-4.615, 0.888, -10.492], [-3.077, 3.552, -10.325], [-1.538, 0.888, -10.291], [-4.61, -0.834, -9.765], [-1.494, 4.409, -9.765], [-3.126, 1.753, -9.765], [-1.532, 4.435, -7.869], [-3.085, 1.774, -7.869], [-4.613, -0.88, -7.869], [-0.001, 0.002, -7.24], [-1.54, 2.663, -7.241], [-3.075, -0.0, -7.241], [-3.075, -0.001, -5.344], [-0.0, 0.002, -5.344], [-1.54, 2.663, -5.344], [0.0, 1.776, -4.722], [-1.538, 4.441, -4.722], [-3.077, 1.776, -4.722], [0.0, 1.776, -2.831], [-1.538, 4.441, -2.831], [-3.077, 1.776, -2.831], [-1.538, 0.888, -2.204], [-3.077, -1.776, -2.204], [0.0, 3.553, -2.204], [-1.538, 0.888, -0.317], [-3.077, -1.776, -0.317], [0.0, 3.553, -0.317], [-3.077, 0.0, 0.314], [0.0, 0.0, 0.314], [-1.538, 2.664, 0.314], [-3.077, 0.0, 2.206], [0.0, 0.0, 2.206], [-1.538, 2.664, 2.206], [-1.538, 0.888, 2.831], [-3.077, -1.776, 2.831], [0.0, 3.553, 2.831], [-1.535, 0.886, 4.721], [-3.078, -1.773, 4.721], [0.005, 3.556, 4.72], [-0.004, 1.783, 5.345], [-1.535, 4.435, 5.345], [-3.067, 1.782, 5.344], [-1.531, 4.434, 7.235], [-0.004, 1.787, 7.235], [-3.06, 1.786, 7.235], [-4.607, 2.67, 7.845], [-3.069, 0.004, 7.839], [-1.532, 2.67, 7.904], [-4.602, 2.675, 9.707], [-3.065, 0.007, 9.702], [-1.528, 2.674, 9.885], [-1.52, -0.807, 10.422], [-3.127, 1.751, 10.414], [-4.547, -0.913, 10.418], [-1.542, 2.662, 12.59], [-3.766, 1.264, 12.599], [-1.618, -0.066, 12.602], [-3.834, -1.198, 12.627], [-4.67, 2.629, 14.562], [-2.377, 1.245, 14.577], [-2.372, -1.305, 14.594], [-4.59, -0.031, 14.596], [-1.564, 2.643, 16.629], [-1.563, -0.014, 16.617], [-3.868, -1.358, 16.612], [-3.875, 1.317, 16.613], [-3.186, 2.65, 18.624], [-0.746, 4.061, 18.621], [-0.744, 1.24, 18.624], [-3.098, -0.013, 18.731], [-1.555, 2.649, 20.586], [-3.908, 1.399, 20.678], [-1.462, -0.015, 20.678], [-3.909, -1.426, 20.679], [-3.091, -0.01, 22.694], [-3.091, 2.653, 22.688], [-0.785, 3.985, 22.689], [-0.784, 1.322, 22.688], [-0.116, 2.655, 24.706], [-2.268, 1.414, 24.705], [-2.27, 3.898, 24.706], [-4.628, 2.656, 24.791]]}}], "notes_on_the_results": {"notes": ["the search could add or remove atoms at the chemical potentials given, as if from a reservoir, and the interface energy includes what that gained; had the two crystals been their only source, with pure elements left over, the same cells would give 1.52 J/m², or less if those elements reacted in turn", "the learned potential has no spin; in r²SCAN the moments were started parallel, and some may have turned over; no other start was tried, though another order may lie lower, and the real crystal may be antiferromagnetic or nonmagnetic"]}, "run_times": ["structure search with the learned potential PET-MAD (92 atoms): 568 s on 16 vCPUs (AMD EPYC).", "r²SCAN relaxation in our DFT code (92 atoms): 2,660 s on 16 vCPUs (Intel Xeon).", "r²SCAN single point in our DFT code (92 atoms): 6,010 s on 16 vCPUs (Intel Xeon).", "r²SCAN relaxation of the bulk contact, strained and unstrained, in our DFT code (12 atoms): 576 s on 4 vCPUs (AMD EPYC)."]}